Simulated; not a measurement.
{"formula": "K4BaSi3O9", "space_group": "Ama2", "property": "dielectric response", "method": {"name": "r²SCAN perturbation theory, at 0 K", "program": "dft", "known_error": "In our tests against measurements, in r²SCAN, electronic permittivities of main-group and closed-shell compounds were typically 4% too high (65 crystals), and static ones under 20 were 4% off (85, mostly measured at room temperature)."}, "notes": ["The indices and the reflectance, at normal incidence, hold well below the gap and above the vibrations, and the polarisability is by Clausius and Mossotti's relation. A single permittivity is a mean over directions, and the single index and the reflectance follow from the mean electronic permittivity. The principal indices are listed lowest first, and the birefringence is their spread.", "Tensors have x along a and y in the plane of a and b, and a Born tensor is that of the atom at its site's listed position, with a row for each direction of the field. An element's sites are numbered in the structure's order.", "The listed frequencies are harmonic, at Γ and transverse, with each degenerate set given once. Stability away from Γ wasn't calculated.", "The static permittivity is for a cell that keeps its shape, so it leaves out any part from a piezoelectric strain.", "The remaining notes are on the crystal's structure and ground state.", "The gap in r²SCAN is typically 20 to 30% too narrow, by our tests."], "caution": "Some of these results are doubtful; see the notes after them.", "structure": {"cell": {"a": 11.141, "b": 8.117, "c": 11.974}, "sites": [["K", "4a", 0, 0, 0], ["K", "4a", 0, 0, 0.4725], ["K", "4b", 0.25, 0.0496, 0.6876], ["K", "4b", 0.25, 0.2422, 0.9696], ["Ba", "4b", 0.25, 0.0033, 0.2255], ["Si", "4b", 0.25, 0.2725, 0.4274], ["Si", "8c", 0.0266, 0.3028, 0.246], ["O", "4a", 0, 0, 0.7172], ["O", "4b", 0.25, 0.0814, 0.4619], ["O", "4b", 0.25, 0.4079, 0.5235], ["O", "8c", 0.0856, 0.2248, 0.1362], ["O", "8c", 0.0923, 0.2782, 0.7971], ["O", "8c", 0.132, 0.3065, 0.3452]], "relaxed_in": "r²SCAN", "starting_structure": "a calculated one from the Materials Project"}, "values": {"static_permittivity": 8.26, "electronic_permittivity": 2.57, "ionic_permittivity": 5.69, "refractive_index": 1.6, "principal_refractive_indices": [1.601, 1.603, 1.605], "birefringence": 0.005, "reflectance_below_the_gap": 0.054, "electronic_polarisability_Å3_per_formula_unit": 22.2, "static_permittivity_tensor": [[8.04, 0, 0], [0, 9.19, 0], [0, 0, 7.54]], "electronic_permittivity_tensor": [[2.57, 0, 0], [0, 2.58, 0], [0, 0, 2.56]], "born_charges_e": [{"site": "K1", "mean": 1.17, "tensor": [[1.16, -0.04, 0], [-0.03, 1.13, 0], [0, 0, 1.22]]}, {"site": "K2", "mean": 1.18, "tensor": [[1.17, 0.03, 0], [0.06, 1.12, 0], [0, 0, 1.25]]}, {"site": "K3", "mean": 1.17, "tensor": [[1.22, 0, 0], [0, 1.16, -0.05], [0, -0.05, 1.12]]}, {"site": "K4", "mean": 1.19, "tensor": [[1.11, 0, 0], [0, 1.18, -0.07], [0, -0.11, 1.29]]}, {"site": "Ba", "mean": 2.63, "tensor": [[2.51, 0, 0], [0, 2.72, 0.05], [0, 0.06, 2.66]]}, {"site": "Si1", "mean": 3.06, "tensor": [[3.06, 0, 0], [0, 2.9, 0.22], [0, 0.28, 3.22]]}, {"site": "Si2", "mean": 3.02, "tensor": [[3.22, -0.1, 0.02], [-0.07, 3.13, -0.14], [0.05, 0.08, 2.72]]}, {"site": "O1", "mean": -1.91, "tensor": [[-1.38, 0.46, 0], [0.34, -3.21, 0], [0, 0, -1.14]]}, {"site": "O2", "mean": -1.75, "tensor": [[-1.38, 0, 0], [0, -2.08, 0.07], [0, 0.14, -1.78]]}, {"site": "O3", "mean": -1.85, "tensor": [[-1.35, 0, 0], [0, -1.79, -0.64], [0, -0.72, -2.4]]}, {"site": "O4", "mean": -1.76, "tensor": [[-1.68, 0.25, 0.14], [0.29, -1.67, -0.21], [0.19, -0.19, -1.92]]}, {"site": "O5", "mean": -1.79, "tensor": [[-2.19, -0.45, -0.18], [-0.51, -1.75, -0.08], [-0.1, 0.01, -1.44]]}, {"site": "O6", "mean": -1.92, "tensor": [[-2.4, 0.2, -1.01], [0.19, -1.27, 0.04], [-0.93, -0.03, -2.08]]}], "infrared_active_frequencies_cm-1": [41, 55, 55, 67, 68, 77, 78, 84, 91, 97, 101, 105, 106, 110, 114, 120, 121, 121, 121, 130, 133, 136, 139, 140, 142, 153, 159, 163, 166, 170, 173, 175, 175, 182, 188, 193, 223, 237, 249, 264, 277, 279, 315, 322, 329, 332, 361, 371, 390, 424, 425, 432, 442, 459, 472, 477, 479, 494, 510, 559, 586, 643, 656, 893, 900, 905, 924, 926, 964, 989, 1014, 1019, 1020, 1022, 1029, 1031, 1034, 1069], "permittivity_that_each_adds": [0.06, 0.0, 0.01, 0.11, 0.06, 0.21, 0.01, 0.06, 0.01, 0.26, 0.3, 0.13, 0.09, 0.15, 0.01, 0.14, 0.08, 0.03, 0.0, 0.05, 0.24, 0.62, 0.01, 0.13, 0.17, 0.11, 0.01, 0.04, 0.09, 0.09, 0.64, 0.17, 0.5, 0.02, 0.0, 0.04, 0.01, 0.0, 0.02, 0.0, 0.01, 0.0, 0.0, 0.0, 0.0, 0.0, 0.0, 0.0, 0.0, 0.11, 0.1, 0.08, 0.06, 0.01, 0.03, 0.07, 0.0, 0.05, 0.04, 0.0, 0.0, 0.0, 0.02, 0.02, 0.02, 0.04, 0.06, 0.06, 0.0, 0.01, 0.03, 0.08, 0.03, 0.0, 0.05, 0.0, 0.0, 0.0], "other_optical_frequencies_cm-1": [15, 85, 94, 106, 117, 132, 141, 158, 173, 243, 273, 298, 331, 372, 468, 482, 586, 686, 917, 998, 1018], "highest_polar_longitudinal_frequency_cm-1": 1082}, "ground_state": {"method": "r²SCAN", "program": "dft", "energy_above_hull_meV_per_atom": 0, "magnetic_order": "none"}, "notes_on_the_results": {"notes": ["Of the 5.69 that the ions add to the mean permittivity, 0.64 comes from the vibration at 173 cm⁻¹ (kinetic energy 56% K, 29% O and 11% Si), 0.62 from that at 136 cm⁻¹ (41% O, 35% K and 14% Ba) and 0.50 from that at 175 cm⁻¹ (64% K and 26% O). The lowest vibration that adds 0.1 or more is at 67 cm⁻¹ (61% K, 23% Ba and 12% O), and adds 0.11. The polar vibrations' mean frequency, weighted by what each adds and taken over inverse squares, is 133 cm⁻¹. That leaves out those under 67 cm⁻¹, which together add only 0.07.", "The lowest optical vibration's kinetic energy is 46% O, 33% Ba and 19% K, and the highest one's 59% O and 41% Si.", "The lowest frequency is too near zero to tell whether the crystal would distort, since for such a vibration a real one under 20 cm⁻¹ can't be told from an imaginary one."]}, "run_times": {"this_property": ["r²SCAN DFPT Γ-point phonons, permittivity and Born charges with their ground state (34 atoms, 18 k-points, further k-points of its own for the field's response): 1.9 min on 16 vCPUs (AMD EPYC)."]}}